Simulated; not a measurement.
{"material": "A free film of tetragonal (P4₂/nmc) Hf0.5Zr0.5O2 with (110) faces, 6 layers of cations thick, at its crystal's own lattice, with 2 × (HCl taken up) on each face of the cell", "series": ["A free film of tetragonal (P4₂/nmc) Hf0.5Zr0.5O2 with (110) faces, 6 layers of cations thick, at its crystal's own lattice, with both faces ended alike. What changes is the ending.", "A free film of a compound in the phase tetragonal (P4₂/nmc) with (110) faces, 6 layers of cations thick, at its crystal's own lattice, with 2 × (HCl taken up) on each face of the cell. What changes is the compound.", "A free film of Hf0.5Zr0.5O2 with faces that come from the fluorite cube's {100}, 6 layers of cations thick, at its crystal's own lattice, with 2 × (HCl taken up) on each face of the cell. What changes is the phase and its face.", "A free film of tetragonal (P4₂/nmc) Hf0.5Zr0.5O2 with (110) faces, 6 layers of cations thick, at its crystal's own lattice, with n × (HCl taken up) on each face of the cell. What changes is the number n."], "method": "Plane-wave PAW DFT in VASP 6.6.1, with static nuclei and a 600 eV cutoff, on a neutral periodic film of Hf6Zr6O24Cl4H4 with 14 Å of vacuum and a dipole correction. It was cut from the crystal's r²SCAN+rVV10 structure (indexed on a cell of 3.580, 3.580 and 5.181 Å at 90.0°, 90.0° and 90.0°), with a face of 5.062 × 5.181 Å at 90.0°. Hf and Zr fill alternate planes, which cross the film. Energies are on a 2×2 k-mesh that is shifted off Γ. Levels are on a 2×2 one with Γ, which can miss a band's edge, and so are HSE06's energies, as differences from r²SCAN+rVV10's. One-shot HSE06 is HSE06's energy and levels on r²SCAN+rVV10's orbitals, without self-consistency. There is no vibrational energy, substrate or electrode. The learned potential PET-MAD, with an electrostatic term of ours, relaxed 483 arrangements of a face on 1 cut of the crystal, with the inside held, and then 57 whole films. It also relaxed 8 starts made from the forms that like films take at another thickness or strain, in a smaller cell or in a like compound, or from its own with Hf and Zr exchanged. With steps from PET-MAD, r²SCAN+rVV10 relaxed 5 structures, and this is the lowest that keeps the phase. The others ended +0.08, -0.58, -1.06 and -1.08 eV from it. No larger cell was searched, and no other phase unless this film or a like one fell into it. Every atom was free, with no symmetry. The other functionals' values are single points on that structure and on its crystal's. By our own marks, a film keeps its phase if at most a twentieth of its middle layers' bonds break, as few are new, and as vectors they lie within 0.3 Å of the crystal's on average, and keep 40% of the differences between their lengths. A bond that moves by over 1.2 Å counts as broken.", "known_errors": ["We have no measured energy for this sort of ending.", "The crystals' ionisation energies in HSE06, one-shot or self-consistent, against 9 from photoemission on oxides and GaN: 7% off on average (our mark is 10%), and 3 are too large in size; the changes between them are 71% off (mark 50%), and 24 of 27 go the right way. This missed our marks.", "A search with twice the effort, from another seed, found a lower form, by over 0.02 J/m², in 3 of 34 films with an ending or moved ions that keep their phase. The largest gain was 0.09 J/m², or 8% of their mean surface energy.", "The records give the forms so found, but a film with no such start may have missed as much.", "With hydrogen on the faces, the levels depend on which of several nearly tied arrangements is lowest. In 33 of our first 94 watered films with several forms, those within 0.1 eV of each other differed by over 0.5 eV in the vacuum's step, and by up to 1.9 eV, or 30% of an ionisation energy.", "In PBEsol, Quantum ESPRESSO's energies for each area differ from VASP's by 1.1% on average, in 82 of our bare films.", "On average over the 306 of our bare Hf0.5Zr0.5O2 films that had both, one-shot HSE06 differs from self-consistent HSE06 by 0.2% in the energy for each area, +0.05 eV (+0.6%) in the ionisation energy and +0.13 eV (+2.4%) in the gap."], "doubts": ["Some of these results are doubtful; see the notes after them."], "thickness_at_the_crystal's_density_nm": 1.52, "r²SCAN+rVV10_phase": "Of the 48 bonds that its middle has as cut, it has broken 0, and it has made 0 new. As vectors they lie 0.12 Å from the crystal's, and have 102% of the differences between their lengths. The coordination there is 6.6. So it keeps its phase. It is only metastable, as another film that was found lies 1.08 eV a cell (90 meV per cation) lower in r²SCAN+rVV10, at the same lattice. Of the 48 bonds that that one's middle has as cut, it has broken 6, and it has made 0 new. As vectors they lie 0.71 Å from the crystal's, and have -35% of the differences between their lengths. The coordination there is 6.6. So it has left its phase, as it was cut. Of the compound's crystals that we calculated, each turned and strained to fit, the nearest to its middle is monoclinic (P2₁/c), with the atoms a root-mean-square 0.22 Å off, and the next is non-polar orthorhombic (Pbcn), at 0.32 Å. That is no close fit.", "energies": {"about": "The film's energy over that of its crystal and the gases, for the area of its two faces, so it's their mean. The cell takes up 4 HCl, as free molecules at 0 K.", "surface_energy_J_per_m2": {"r²SCAN+rVV10": -0.009, "r²SCAN": 0.004, "PBEsol": -0.027, "LDA": -0.273, "one-shot HSE06": 0.091, "HSE06": 0.085}, "the_compound's_usual_phase": "monoclinic (P2₁/c)", "the_film's_energy_over_that_phase's_crystal_and_the_gases_meV_per_cation": {"r²SCAN+rVV10": 92.4, "r²SCAN": 115.1, "PBEsol": 99.2, "LDA": 10.1, "one-shot HSE06": 150.7, "HSE06": 148.0}, "its_own_crystal's_part_of_that_meV_per_cation": {"r²SCAN+rVV10": 94.9, "r²SCAN": 114.1, "PBEsol": 106.6, "LDA": 84.7, "one-shot HSE06": 125.9, "HSE06": 124.8}, "coverage": "7.63 × (HCl taken up) per nm²", "energy_of_the_change_from_the_bare_film_eV": {"for": "each (HCl taken up)", "r²SCAN+rVV10": -1.802, "r²SCAN": -1.568, "PBEsol": -1.547, "LDA": -2.015, "one-shot HSE06": -1.409, "HSE06": -1.413, "methods_agree_on_the_sign": "yes"}}, "r²SCAN+rVV10_stress": {"about": "The film's stress beyond its crystal's, as the mean of its two faces. It's positive where a face would shrink, and x is along the cell's first axis.", "surface_stress_N_per_m": {"xx": -2.74, "yy": -0.38, "xy": 0.03}}, "levels_eV": {"the_top's_vacuum_over_the_bottom's": {"r²SCAN+rVV10": 0.01, "r²SCAN": 0.01, "PBEsol": 0.01, "LDA": 0.01, "HSE06": 0.01}, "about_the_edges": "Against the vacuum beside each face. The film's own edges are its last filled and first empty levels, wherever in the film they lie. The crystal's edges are those of the bulk, placed by the mean potential at the middle layers' cations, so they leave out surface states and confinement.", "the_film's_own_edges": {"r²SCAN+rVV10": {"top": {"ionisation_energy": 8.1, "electron_affinity": 4.12}, "bottom": {"ionisation_energy": 8.09, "electron_affinity": 4.11}, "gap": 3.98}, "one-shot HSE06": {"top": {"ionisation_energy": 8.75, "electron_affinity": 3.6}, "bottom": {"ionisation_energy": 8.74, "electron_affinity": 3.59}, "gap": 5.15}, "HSE06": {"top": {"ionisation_energy": 8.71, "electron_affinity": 3.73}, "bottom": {"ionisation_energy": 8.7, "electron_affinity": 3.72}, "gap": 4.98}}, "the_crystal's_edges": {"r²SCAN+rVV10": {"top": {"ionisation_energy": 8.89, "electron_affinity": 4.07}, "bottom": {"ionisation_energy": 8.88, "electron_affinity": 4.07}, "gap": 4.81}, "one-shot HSE06": {"top": {"ionisation_energy": 9.59, "electron_affinity": 3.56}, "bottom": {"ionisation_energy": 9.58, "electron_affinity": 3.55}, "gap": 6.03}, "HSE06": {"top": {"ionisation_energy": 9.63, "electron_affinity": 3.69}, "bottom": {"ionisation_energy": 9.62, "electron_affinity": 3.68}, "gap": 5.94}}, "change_in_the_crystal's_ionisation_energy_from_the_bare_film_as_the_faces'_mean": {"r²SCAN+rVV10": 0.71, "one-shot HSE06": 0.72, "HSE06": 0.73, "methods_agree_on_the_sign": "yes"}}, "r²SCAN+rVV10_structure": {"about": "Coordinations are Hoppe's effective ones, with their weighted bond lengths. An anion's charge is Bader's, with its hydrogens'. A face's anions are those down to 1.2 Å under its outer layer of cations.", "space_group_within_0.05_A": "P2_1", "its_cut_leaves_two_like_faces": true, "the_crystal": {"coordination": 6.7, "bond_A": 2.15, "bader_charge_e": 2.68, "anions": ["8 O on 4 cations at 2.22 Å, -1.34 e"]}, "layers_of_cations_from_the_top": {"coordination": [6.4, 6.8, 6.6, 6.6, 6.7, 6.4], "bond_A": [2.197, 2.156, 2.148, 2.148, 2.155, 2.197], "bader_charge_e": [2.63, 2.68, 2.68, 2.68, 2.68, 2.63]}, "spacings_between_them_A": [2.508, 2.558, 2.536, 2.559, 2.509], "their_changes_from_the_crystal's_percent": [-0.9, 1.1, 0.2, 1.1, -0.9], "each_face's_anions_and_any_foreign_ones_inside": {"top": ["2 Cl on 1 cation at 2.47 Å, -0.66 e", "2 O on 4 cations at 2.21 Å, -1.34 e", "2 OH on 2 cations at 2.12 Å, -0.66 e"], "bottom": ["2 Cl on 1 cation at 2.47 Å, -0.66 e", "2 O on 4 cations at 2.21 Å, -1.34 e", "2 OH on 2 cations at 2.12 Å, -0.66 e"]}, "cell_A": [[5.062, 0.0, 0.0], [0.0, 5.181, 0.0], [0.0, 0.0, 31.3]], "fractional_positions": {"Cl": "0.8442 0.1260 0.7771; 0.3439 0.6567 0.7705; 0.8416 0.3441 0.2297; 0.3423 0.8749 0.2229", "H": "0.3790 0.1306 0.7591; 0.8760 0.5921 0.7564; 0.3740 0.4095 0.2435; 0.8775 0.8705 0.2408", "O": "0.3392 0.1608 0.7293; 0.8446 0.6292 0.7265; 0.7347 0.2149 0.6687; 0.2385 0.7650 0.6682; 0.2329 0.2747 0.6584; 0.7198 0.7198 0.6546; 0.7105 0.3059 0.5851; 0.2155 0.7084 0.5839; 0.2182 0.2056 0.5798; 0.6990 0.8127 0.5753; 0.2149 0.3091 0.5015; 0.7168 0.2070 0.5004; 0.2167 0.7951 0.4997; 0.7147 0.6931 0.4985; 0.1979 0.1886 0.4248; 0.7176 0.7961 0.4202; 0.7146 0.2933 0.4161; 0.2098 0.6958 0.4149; 0.2187 0.2826 0.3455; 0.7318 0.7274 0.3416; 0.7374 0.2369 0.3318; 0.2335 0.7875 0.3312; 0.3427 0.3721 0.2735; 0.8374 0.8403 0.2707", "Zr": "0.9913 0.9949 0.7052; 0.4780 0.9993 0.6220; 0.9738 0.0041 0.5394; 0.4736 0.9979 0.4606; 0.9773 0.0026 0.3780; 0.4904 0.0072 0.2948", "Hf": "0.4843 0.4993 0.6996; 0.9824 0.4895 0.6225; 0.4699 0.5064 0.5416; 0.9695 0.4954 0.4584; 0.4818 0.5124 0.3775; 0.9833 0.5027 0.3004"}}, "notes_on_the_results": {"doubts": ["Any faces with which it leaves its phase are passed over, so its faces needn't be those that it has at other thicknesses.", "The bare film that its change counts from is only metastable, 0.64 J/m² over one that has left the phase, in r²SCAN+rVV10.", "No barrier towards the lower film was calculated, so this one may only rest on a shoulder on the way there."]}, "run_times": ["a crystal's r²SCAN+rVV10 relaxation in VASP, with steps from PET-MAD, 5 runs (12 to 24 atoms): 246 to 776 s each on 16 vCPUs (AMD EPYC, Intel Xeon).", "a search of the faces with the learned potential PET-MAD, 5 runs (36 to 44 atoms): 218 to 513 s each on 16 vCPUs (AMD EPYC, Intel Xeon).", "a film's r²SCAN+rVV10 relaxation in VASP, with steps from PET-MAD, 8 runs (36 to 44 atoms): 379 to 1,317 s each on 16 vCPUs (AMD EPYC, Intel Xeon).", "relaxations with the learned potential PET-MAD, 7 runs (36 to 44 atoms): 35 to 82 s each on 8 vCPUs (AMD EPYC, Intel Xeon).", "a film's single points in VASP, in r²SCAN+rVV10, r²SCAN, PBEsol and the LDA, with Bader's charges by critic2, 2 runs (36 to 44 atoms): 572 to 699 s each on 16 vCPUs (AMD EPYC).", "a film's one-shot HSE06 single point in VASP, after one in r²SCAN+rVV10, 2 runs (36 to 44 atoms): 319 to 453 s each on 16 vCPUs (AMD EPYC, Intel Xeon).", "a film's HSE06 single point in VASP, after one in r²SCAN+rVV10, 2 runs (36 to 44 atoms): 2,782 to 3,234 s each on 32 vCPUs (AMD EPYC, Intel Xeon).", "a crystal's single points in VASP, in r²SCAN+rVV10, r²SCAN, PBEsol and the LDA, with Bader's charges by critic2 (12 atoms): 136 s on 8 vCPUs (Intel Xeon).", "a crystal's one-shot HSE06 single point in VASP, after one in r²SCAN+rVV10, 3 runs (12 atoms): 97 to 210 s each on 8 vCPUs (AMD EPYC).", "a crystal's HSE06 single point in VASP, after one in r²SCAN+rVV10 (12 atoms): 750 s on 16 vCPUs (AMD EPYC).", "a crystal's single points in VASP, in r²SCAN+rVV10, r²SCAN, PBEsol and the LDA, with Bader's charges by critic2, 2 runs (12 atoms): 192 to 322 s each on 16 vCPUs (AMD EPYC).", "a crystal's HSE06 single point in VASP, after one in r²SCAN+rVV10, 2 runs (12 atoms): 929 to 1,123 s each on 32 vCPUs (AMD EPYC).", "a molecule's r²SCAN+rVV10 relaxation in VASP, and its single points in the other functionals (2 atoms): 239 s on 16 vCPUs (AMD EPYC)."]}